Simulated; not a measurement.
{"material": "amorphous Al₂SiO₅", "defect": "interstitial Li", "method": "These results are calculated by density functional theory, in the hybrid HSE06 unless a key names another functional. The film is modelled by 6 periodic cells, with no surface, which were chosen from 8 for a low energy, a wide gap and few dangling bonds. First the learned potential PET-MAD-S 1.6 quenched them from the melt at about 70 K/ps, with springs to keep hot anions from pairing. r²SCAN then aged each by keeping whichever of over 100 local disturbances lowered it, and r²SCAN+rVV10 relaxed it to zero stress. Plain r²SCAN then relaxed its atoms once more. Each site is a random hollow of a cell. The film only relaxes about the defect, and isn't melted or annealed with it, so an impurity that was there during growth may be bonded otherwise. The search can move the defect by a bond or more, and to another place at each charge. Our plane-wave PAW DFT code relaxed each charge at fixed volume and spin, first in r²SCAN (500 eV) from distorted starts and from the neighbouring charges' structures, and then in HSE06 (450 eV) from the best of those, at the k-point (¼, ¼, ¼), with Γ too for the band edges. Spin–orbit coupling and zero-point motion are left out. Charged cells have Kumagai and Oba's correction, and vertical levels that of Gake et al., both in our own code, with the film's dielectric constants from perturbation theory in r²SCAN, at Γ in one to three of its cells.", "known_error": "In our tests, mostly on vacancies, H and main-group guests in oxides and nitrides, a site's thermodynamic level in HSE06 moved by 0.05 eV in VASP at the same structures (root mean square), by 0.2 in a cell four times as large, and by 0.2 with 60% more starts, which moved a mean of six sites by 0.1. Most hardly moved, and a few by 1 eV or more. Those starts moved HSE06's vertical levels by 0.4 eV, and formation energies in both HSE06 and r²SCAN by 0.2, apart from two sites in Si₃N₄. Where we compared them, HSE06's gaps of such cells lay from about 1.5 eV under measured ones (SiO₂ and AlN) to about 1 over (Nb₂O₅), so whether a level near an edge is in a real film's gap isn't settled.", "check_against_measurements": "In HSE06, eleven vertical levels in amorphous oxides were 0.9 eV from measured absorption, photoemission and detrapping energies (root mean square), which misses our bar of 0.6, though an absorption also has the attraction that these leave out. The error in a change was 1.2 eV, against 2.1 for predicting none. HSE06's thermodynamic levels in two silicate glasses failed against redox potentials in melts: under 80% of pairs were in order, and changes were worse than predicting none. A melt compensates each charge and these cells don't, and the errors follow the defect's charge, by about 1 eV for each unit.", "warnings": ["Some of these results are doubtful; see the notes after them."], "definitions": "A level is the Fermi level at which two relaxed charges are equal in energy, whatever barrier lies between them. A vertical level keeps the atoms of its first charge, and has no attraction between electron and hole. Each method's edges are its own highest filled and lowest empty levels of the same cell with nothing added. They can be tail states, and they and the film's own traps can lie on the miscoordinated atoms that a fast quench leaves. U is the level at which a charge gains an electron less that at which it loses one. It is given only at sites where every carrier is on or beside the defect, and the spin on the Li changes in both steps with no bond between anions made or broken, so its mean needn't be the difference of the mean levels. A carrier counts as spread if under about half of it lies in a sphere of 15 atoms' volume. So small a cell can't hold a shallow, hydrogen-like state. A state with no unpaired electron is spin-restricted. Each method has its own state of each charge, which is the lowest that it found, except that one with a spread carrier has to be 0.7 eV lower to count, and one with a carrier trapped elsewhere 0.5 eV. Charges that weren't tried can be lower, as the film itself can trap further carriers. A bond is any contact within 0.45 Å of the covalent radii's sum that no third atom bridges at over 80°. Formation energies have the Fermi level at the method's own valence edge, and exchange atoms with bcc Li. They leave out what the glass itself gained, where undoing the defect shows a gain. If the Li held all the change, its formal valence would be the charge. An atom's spin or share is that in its Voronoi cell.", "charges_tried": ["+1", "0"], "site": "3 of 6", "place_angstrom": [9.19, 3.22, 3.8], "the_host_cells_atoms_by_number_of_bonds_in_r2scan": {"Al": {"4": 16, "5": 12}, "O": {"2": 29, "3": 41}, "Si": {"4": 13, "5": 1}}, "structure_before_relaxing_made_from_the_r2scan_host": {"lattice_angstrom": [[10.836, -0.052, -0.068], [-0.042, 11.033, 0.379], [-0.039, 0.373, 11.604]], "positions_angstrom": {"Al1": [4.49, 10.91, 2.69], "Al2": [7.6, 1.71, 7.31], "Al3": [3.92, 1.87, 10.89], "Al4": [9.33, 0.58, 4.63], "Al5": [1.07, 10.72, 7.01], "Al6": [8.08, 1.33, 10.91], "Al7": [3.64, 9.95, 5.71], "Al8": [3.08, 2.95, 3.03], "Al9": [7.51, 7.66, 7.08], "Al10": [2.18, 7.51, 7.16], "Al11": [1.83, 11.22, 3.83], "Al12": [6.96, 8.62, 1.97], "Al13": [2.19, 4.21, 10.55], "Al14": [5.76, 9.87, 7.3], "Al15": [10.49, 7.97, 8.12], "Al16": [3.35, 7.99, 3.95], "Al17": [9.15, 9.67, 6.65], "Al18": [6.52, 4.99, 7.15], "Al19": [3.69, 4.76, 7.68], "Al20": [0.63, 6.58, 3.05], "Al21": [6.01, 3.89, 3.07], "Al22": [1.27, 1.67, 9.15], "Al23": [0.73, 4.82, 7.98], "Al24": [4.48, 9.98, 11.96], "Al25": [3.67, 1.08, 7.48], "Al26": [9.79, 9.84, 0.86], "Al27": [8.98, 8.54, 3.68], "Al28": [6.01, 0.95, 4.86], "O29": [10.24, 7.44, 3.68], "O30": [5.06, 4.54, 6.18], "O31": [5.78, 8.12, 7.89], "O32": [2.93, 9.26, 12.14], "O33": [4.68, 3.32, 11.36], "O34": [6.28, 11.39, 8.22], "O35": [3.66, 9.77, 3.82], "O36": [6.63, 1.58, 10.04], "O37": [5.32, 7.27, 10.34], "O38": [10.09, 2.98, 1.81], "O39": [1.07, 9.0, 7.48], "O40": [0.77, 4.08, 6.37], "O41": [5.44, 10.29, 5.57], "O42": [0.46, 4.22, 11.29], "O43": [1.55, 10.29, 2.42], "O44": [3.02, 5.22, 11.67], "O45": [6.98, 7.52, 0.69], "O46": [7.69, 6.14, 8.09], "O47": [8.68, 1.22, 3.03], "O48": [7.25, 7.9, 3.64], "O49": [4.18, 0.28, 0.52], "O50": [7.74, 1.16, 5.55], "O51": [2.31, 2.41, 10.42], "O52": [10.23, 0.45, 0.96], "O53": [0.27, 0.42, 9.72], "O54": [9.72, 9.72, 8.47], "O55": [9.01, 9.88, 4.8], "O56": [10.26, 11.16, 6.45], "O57": [3.3, 7.43, 8.5], "O58": [2.97, 8.24, 5.68], "O59": [4.37, 3.88, 2.26], "O60": [5.69, 5.25, 0.71], "O61": [5.45, 10.11, 10.52], "O62": [1.9, 0.93, 7.68], "O63": [3.3, 1.22, 3.03], "O64": [0.28, 3.15, 8.94], "O65": [5.45, 9.47, 1.87], "O66": [0.24, 5.54, 1.71], "O67": [1.48, 5.52, 4.14], "O68": [8.82, 10.72, 10.93], "O69": [1.76, 3.27, 1.99], "O70": [2.75, 5.69, 6.45], "O71": [9.67, 4.9, 9.25], "O72": [4.7, 1.49, 6.03], "O73": [7.65, 5.92, 10.69], "O74": [6.75, 6.55, 5.87], "O75": [0.23, 9.13, 12.43], "O76": [4.26, 1.16, 9.24], "O77": [7.45, 0.59, 0.84], "O78": [3.0, 3.52, 4.79], "O79": [11.04, 1.0, 3.51], "O80": [6.07, 0.63, 3.05], "O81": [3.57, 3.02, 7.27], "O82": [3.94, 10.32, 7.51], "O83": [6.73, 5.32, 3.59], "O84": [9.31, 7.89, 6.76], "O85": [5.51, 2.81, 4.39], "O86": [8.62, 9.25, 2.06], "O87": [2.08, 10.88, 5.56], "O88": [7.45, 9.45, 6.97], "O89": [6.99, 2.94, 2.04], "O90": [8.87, 1.14, 8.38], "O91": [9.55, 7.43, 9.52], "O92": [2.03, 7.73, 2.71], "O93": [0.68, 6.58, 7.8], "O94": [9.08, 2.73, 10.78], "O95": [2.31, 4.74, 8.9], "O96": [7.19, 3.38, 7.35], "O97": [5.13, 5.57, 8.38], "O98": [4.78, 7.05, 3.93], "Si99": [5.76, 0.45, 9.37], "Si100": [4.46, 3.11, 5.73], "Si101": [4.83, 7.16, 8.81], "Si102": [6.31, 6.68, 4.28], "Si103": [10.15, 1.42, 2.19], "Si104": [8.62, 6.16, 9.44], "Si105": [10.14, 3.61, 10.1], "Si106": [9.62, 10.96, 9.47], "Si107": [6.41, 6.71, 11.4], "Si108": [1.71, 8.96, 1.54], "Si109": [1.9, 4.72, 5.42], "Si110": [0.46, 4.01, 1.42], "Si111": [4.44, 4.26, 0.63], "Si112": [7.24, 1.39, 2.17], "Li113": [9.19, 3.22, 3.8]}}, "gap_in_hse06_ev": 5.9, "gap_in_r2scan_ev": 4.75, "levels": [{"charges": "+1/0", "above_valence_edge_in_hse06_ev": 5.67, "below_conduction_edge_in_hse06_ev": 0.23, "above_valence_edge_in_r2scan_ev": 4.67, "notes_on_hse06": ["Here a carrier lies mainly on the film's atoms beyond the defect's first neighbours at charge 0, in a trap that the film has anyway or that the defect made."]}], "states_in_hse06": [{"charge": "+1", "unpaired_electrons": 0, "lowest_of_the_charges_tried_at_fermi_levels": "below 5.67 eV", "formation_energy_in_r2scan_ev": -4.43, "correction_included_in_hse06_ev": 0.37, "bonds_of_the_added_Li": "O at 1.98, O at 2.09, O at 2.38 Å", "unpaired_electrons_tried_in_either_method": [0], "starts": {"HSE06": 1, "r²SCAN": 8}, "largest_force_ev_per_angstrom": 0.021, "relaxed_positions_of_atoms_that_moved_over_0.15_angstrom": {"O29": [9.9, 7.16, 3.5], "O45": [7.05, 7.41, 0.77], "O66": [0.04, 5.47, 1.8], "O83": [6.84, 5.38, 3.49], "Li113": [8.73, 5.78, 2.69]}}, {"charge": "0", "unpaired_electrons": 1, "carriers": "some trapped elsewhere in the film", "lowest_of_the_charges_tried_at_fermi_levels": "above 5.67 eV", "formation_energy_in_r2scan_ev": 0.24, "bonds_of_the_added_Li": "O at 2.00, O at 2.09, O at 2.34 Å", "atoms_with_most_spin": [{"atom": "Al4", "spin": 0.53, "from_the_added_atom_angstrom": 5.4, "bonds": "O at 1.84, O at 1.94, O at 1.94, O at 2.00 Å"}], "unpaired_electrons_tried_in_either_method": [1], "starts": {"HSE06": 2, "r²SCAN": 22}, "largest_force_ev_per_angstrom": 0.027, "relaxed_positions_of_atoms_that_moved_over_0.15_angstrom": {"Al4": [9.35, 0.89, 4.82], "O29": [9.93, 7.25, 3.54], "O45": [7.05, 7.39, 0.78], "O50": [7.6, 1.13, 5.61], "O66": [0.0, 5.48, 1.85], "O69": [1.78, 3.42, 2.03], "O79": [11.22, 1.03, 3.38], "O83": [6.84, 5.39, 3.5], "Li113": [8.76, 5.81, 2.78]}}], "notes_on_the_results": {"warnings": ["HSE06 often shares a hole between two O in silica, as at five of our six sites of Al there, where spin resonance finds it on one."]}}